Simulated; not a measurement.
{"formula": "CsIrPoO6", "space_group": "Imma", "property": "Bader charges", "method": {"name": "r²SCAN, with Bader's analysis of the density", "program": "our DFT code", "known_error": "In our tests on over 100 crystals, our DFT code's and VASP's mean charges of an element differed by 0.01 e in the median, and by about 0.3 e at most, in perchlorates, where our DFT code's match a calculation with all the electrons."}, "notes": ["Sites are numbered by element in the order of the structure's list, and are given only where an element's atoms differ by 0.05 e or more.", "A Bader charge is not an oxidation state: in a salt it's usually smaller, and in an alloy it also counts how the atoms share the space.", "Our own script averages the atoms' charges, and gives any maximum of the density on a bond between two like atoms of a non-metal or metalloid to those atoms.", "Electrons between the atoms, as in an electride, count as an atom's unless the density has a maximum there.", "The values leave out spin–orbit coupling.", "The remaining notes are on the crystal's structure and ground state.", "Nearly all the compounds of Po from which the hull is built are copies of like elements' compounds, so a missing competing phase is likelier than usual.", "Without a U, r²SCAN can turn an insulating oxide or halide with moments into a metal.", "The magnetic orders were compared without spin–orbit coupling, which is strong on Ir, and can change which is lowest.", "r²SCAN can give a metal moments that are too large, or that the real one lacks, and can choose the wrong order."], "caution": "The crystal's structure or ground state is in some doubt; see the notes after the results.", "values": {"mean_charges_e": {"Cs": 0.92, "Ir": 2.28, "Po": 2.8, "O": -1.0}, "charges_of_unlike_sites_e": {"O1": -0.88, "O2": -1.13, "O3": -1.0}, "mean_basin_volumes_Å3": {"Cs": 35.5, "Ir": 10.8, "Po": 13.2, "O": 14.2}}, "structure": {"cell": {"a": 7.313, "b": 7.616, "c": 10.406}, "sites": [["Cs", "4e", 0, 0.25, 0.6092], ["Ir", "4c", 0.25, 0.25, 0.25], ["Po", "4a", 0, 0, 0], ["O", "4e", 0, 0.25, 0.2983], ["O", "4e", 0, 0.25, 0.9162], ["O", "16j", 0.217, 0.0666, 0.1238]], "relaxed_in": "r²SCAN", "starting_structure": "a guess, made by putting other elements into another crystal's structure, with its cell estimated from like compounds, by learned potentials and a fit to DFT's volumes"}, "ground_state": {"method": "r²SCAN", "program": "our DFT code", "energy_above_hull_meV_per_atom": 40, "magnetic_order": "antiferromagnetic"}, "notes_on_the_results": {"notes": ["The remaining notes are on the crystal's structure and ground state.", "Spin–orbit coupling takes the ground state's density of states at the Fermi level from 0.22 to 0.26 per eV per atom.", "By the formula's charges, its Ir has four 5d electrons, and in an octahedron spin–orbit coupling usually leaves such an ion with no moment (J = 0). So the real crystal may well have no moments on Ir, and no order of them. In our tests K₂OsBr₆ and Ba₂YIrO₆ kept their moments even with the coupling, though both are really non-magnetic (Warzanowski et al., doi:10.1103/PhysRevB.108.125120, 2023; and Hammerath et al., arXiv:1707.06027, 2017)."]}, "run_times": {"this_property": ["Our DFT code, r²SCAN single point with Bader charges (36 atoms, 192 k-points, spin-polarised): 91 s on 16 vCPUs (Intel Xeon)."]}}